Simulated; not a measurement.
{"series": "Competing phases: rutile TiO₂ with n times 1 Sc for Ti and 1 interstitial Li, in the lowest arrangement found, stress-free", "what_changes": "the share", "about": "These values are gathered from the members' own records, and the series may have further members that aren't given here. A pair of members is compared in the methods that have both. The methods disagree on it if two put it in opposite orders, each by more than any stated margin, and it's otherwise too close to tell if one is within that margin. Signs are counted likewise. A percentage is null where the mean size is within the margin. Agreement between methods doesn't show that they're right.", "quantities": [{"quantity": "the anatase phase's energy over the rutile one's, in meV per formula unit", "methods_and_checks": [{"for": ["n = 0"], "about": "DFT in VASP at 0 K, in small ordered cells, from structures that the learned potential PET-MAD proposed. Each functional has its own relaxations, but for HSE06, which is on the r²SCAN+rVV10 structures. Of the checks against measurements that bear on such cells, r²SCAN+rVV10 passed none and missed 1, as the members' records say. Every method here puts undoped anatase, brookite and α-PbO₂-type TiO₂ below rutile, though all three are measured to lie above it."}, {"for": ["n = 1 in 16 formula units, Ti₁₅ScLiO₃₂", "n = 1 in 8 formula units, Ti₇ScLiO₁₆", "n = 2 in 8 formula units, Ti₆Sc₂Li₂O₁₆"], "about": "DFT in VASP at 0 K, in small ordered cells, from structures that the learned potential PET-MAD proposed. Each functional has its own relaxations, but for HSE06, which is on the r²SCAN+rVV10 structures. Of the checks against measurements that bear on such cells, r²SCAN+rVV10 passed none and missed 1, as the members' records say. A doped cell is one arrangement in one shape of cell, either of which can decide the sign of a change. Every method here puts undoped anatase, brookite and α-PbO₂-type TiO₂ below rutile, though all three are measured to lie above it."}], "members": [{"member": "n = 0", "r²SCAN+rVV10": -4.3, "PBEsol": -62.8, "LDA": -34.6, "HSE06": -91.3}, {"member": "n = 1 in 16 formula units, Ti₁₅ScLiO₃₂", "r²SCAN+rVV10": -22.6, "PBEsol": -76.6, "LDA": -51.4, "HSE06": -107.4}, {"member": "n = 1 in 8 formula units, Ti₇ScLiO₁₆", "note": "As the cell repeats, its added Sc and Li atoms form endless rows of sites under 4.7 Å apart.", "r²SCAN+rVV10": -30.8, "PBEsol": -81.4, "LDA": -59.5, "HSE06": -105.3}, {"member": "n = 2 in 8 formula units, Ti₆Sc₂Li₂O₁₆", "note": "As the cell repeats, its added Sc and Li atoms form an endless network of sites under 4.7 Å apart.", "r²SCAN+rVV10": -15.2, "PBEsol": -61.7, "LDA": -45.4, "HSE06": -73.8}], "agreement": {"margin": 1.5, "all methods": {"on_each_member's_sign": {"agree": 4, "disagree": 0}, "on_each_pair's_order": {"agree": 4, "disagree": 2}}, "PBEsol against r²SCAN+rVV10": {"on_each_member's_sign": {"agree": 4, "disagree": 0}, "on_each_pair's_order": {"agree": 5, "disagree": 0, "too_close_to_tell": 1}, "mean_difference": -52.4, "mean_absolute_difference_as_percent_of_the_mean_size": 287.5, "mean_absolute_difference_in_changes_between_members_as_percent_of_their_mean_size": 45.3}, "LDA against r²SCAN+rVV10": {"on_each_member's_sign": {"agree": 4, "disagree": 0}, "on_each_pair's_order": {"agree": 6, "disagree": 0}, "mean_difference": -29.5, "mean_absolute_difference_as_percent_of_the_mean_size": 161.9, "mean_absolute_difference_in_changes_between_members_as_percent_of_their_mean_size": 7.1}, "HSE06 against r²SCAN+rVV10": {"on_each_member's_sign": {"agree": 4, "disagree": 0}, "on_each_pair's_order": {"agree": 4, "disagree": 2}, "mean_difference": -76.2, "mean_absolute_difference_as_percent_of_the_mean_size": 418.2, "mean_absolute_difference_in_changes_between_members_as_percent_of_their_mean_size": 109.9}}}]}